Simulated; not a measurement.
{"formula": "CrNb2Se2S4", "space_group": "Pm", "property": "orbital make-up of the electronic states", "method": {"name": "r²SCAN+rVV10, with Löwdin's projections of the states", "program": "our DFT code", "known_error": "In our tests on 61 crystals, our DFT code and VASP agreed within 0.05 eV on a centre and 1 point on a share nine times in ten, but another choice of orbitals often changes a share by 10 to 60% of itself, and typically moves a centre by 0.1 eV, or by 0.3 for an early metal's d and 0.7 for a metal's p."}, "notes": ["Our DFT code projects the states on free atoms' orbitals, made orthogonal by Löwdin's method, and our own script averages over energy, so counts and shares are approximate.", "A shell's centre is the mean energy of the middle 80% of its filled states, over all its element's atoms, and its marks are the means around their 10% and 90% points. Its count includes its share of the bonds, so a formally empty shell has one too.", "Energies are from the Fermi level, and states are counted down to −17 eV. A shell may have gaps between its marks, so its centre is a mean and needn't be a level. Weight in a distant band can pull a mark far out, and the centre too.", "Densities of states are of both spins, and are converged to about 5%, except beside narrow peaks and in dips. Those at the Fermi level are averaged over about 0.1 eV, so beside a steep edge they take in its tail.", "The rest of the states lies in shells that aren't named, such as most elements' outer s, or in no orbital, as between the atoms. Most metals' empty p shells aren't projected on, so their neighbours' counts and shares take in part of that weight.", "These states are calculated without spin–orbit coupling, which would split Se 4p.", "The remaining notes are on the crystal's structure and ground state.", "Without a U, r²SCAN+rVV10 can turn an insulating sulfide or selenide with moments into a metal, as r²SCAN did GaV₄S₈ in our tests, though most such metals had no gap in HSE06 either.", "r²SCAN+rVV10 can give a metal moments that are too large, or that the real one lacks, and can choose the wrong order."], "values": {"filled_shells": {"Cr 3d": {"electrons_per_atom": 4.9, "centre_eV": -2.3, "lower_mark_eV": -5.5, "upper_mark_eV": -0.7}, "Nb 4d": {"electrons_per_atom": 4.0, "centre_eV": null, "lower_mark_eV": null, "upper_mark_eV": -0.5}, "Se 4p": {"electrons_per_atom": 4.3, "centre_eV": -3.01, "lower_mark_eV": -5.2, "upper_mark_eV": -1.0}, "S 3p": {"electrons_per_atom": 4.4, "centre_eV": -3.14, "lower_mark_eV": -5.1, "upper_mark_eV": -1.3}}, "states_at_the_fermi_level_per_eV_per_atom": 0.26, "mean_states_per_eV_per_atom_in_ranges_from_the_fermi_level": {"−1.5 to 0 eV": 0.54, "−0.3 to 0 eV": 0.25, "0 to 0.3 eV": 0.55, "0 to 1.5 eV": 0.26}, "shares_at_the_fermi_level_percent": {"Nb 4d": 46, "Cr 3d": 25, "Se 4p": 14, "S 3p": 11, "the rest": 4}, "states_at_the_fermi_level_per_eV_per_atom_of_its_element": {"Cr 3d": 0.57, "Nb 4d": 0.54, "Se 4p": 0.16, "S 3p": 0.062}}, "structure": {"cell": {"a": 5.781, "b": 3.339, "c": 18.759, "beta": 95.95}, "sites": [["Cr", "1a", 0, 0, 0], ["Cr", "1b", 0.4964, 0.5, 1], ["Nb", "1a", 0.2133, 0, 0.6637], ["Nb", "1a", 0.7756, 0, 0.3325], ["Nb", "1b", 0.2775, 0.5, 0.3325], ["Nb", "1b", 0.7114, 0.5, 0.6637], ["Se", "1a", 0.3024, 0, 0.9163], ["Se", "1a", 0.3588, 0, 0.0837], ["Se", "1b", 0.8053, 0.5, 0.9167], ["Se", "1b", 0.8614, 0.5, 0.0833], ["S", "1a", 0.0804, 0, 0.2492], ["S", "1a", 0.1363, 0, 0.4159], ["S", "1a", 0.8526, 0, 0.5805], ["S", "1a", 0.9085, 0, 0.7472], ["S", "1b", 0.3522, 0.5, 0.5799], ["S", "1b", 0.4086, 0.5, 0.7477], ["S", "1b", 0.5803, 0.5, 0.2487], ["S", "1b", 0.6366, 0.5, 0.4164]], "relaxed_in": "r²SCAN+rVV10", "starting_structure": "a calculated one from the Alexandria database"}, "ground_state": {"method": "r²SCAN+rVV10", "program": "our DFT code", "energy_above_hull_meV_per_atom": 98, "magnetic_order": "antiferromagnetic"}, "notes_on_the_results": {"notes": ["Part of Nb 4d lies far down, among the s bands, which pull its lower mark down to −9.2 eV, and can pull its centre too, which comes out at −3.28 eV, so neither is given as a value.", "Within 1.5 eV of the Fermi level the density of states, per eV and atom and averaged over about 0.1 eV, is highest (1.05) at the lower end of that range. Within 1.5 eV of the Fermi level it is lowest (0.100) at +0.95 eV.", "The remaining notes are on the crystal's structure and ground state.", "The crystal's structure is within 0.1 Å of space group R3m.", "The crystal's relaxation began in space group P3m1 with 9 atoms in the primitive cell, and didn't keep that symmetry."]}, "run_times": {"this_property": ["Our DFT code, r²SCAN+rVV10 single point with density of states (36 atoms, 99 k-points, 480-point k-mesh for the density of states, spin-polarised): 13 min on 16 vCPUs (AMD EPYC)."]}}